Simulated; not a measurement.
{"what": "the O 1s XPS line, atom by atom", "series": ["the O 1s line in this stack, by the atom's bonds and depth, with typical atoms of the commonest and the most unlike bondings", "the O 1s line of a film, from that of the amorphous In₂O₃ beside it, by the film", "the O 1s line of O in each bonding at an interface, from that of the amorphous In₂O₃ there, by the stack"], "stack": "amorphous HfO₂ on amorphous In₂O₃", "model": "The clean cell has 250 atoms and is 11.0 × 11.0 Å in the plane. It repeats 14 Å of amorphous In₂O₃ and 12 Å of amorphous HfO₂, with no vacuum. The periodic stack has 14 Å of amorphous In₂O₃ and 12 Å of amorphous HfO₂, with two abrupt interfaces and no hydrogen. Both glasses were melted and quenched together, with walls to keep their cations from mixing, on the learned potential NEP89, and then annealed on the learned potential PET-MAD, while a restraint kept the layers from polarising along the normal. This one was chosen from 8 that r²SCAN relaxed, by their energies, gaps, built-in fields and odd coordinations. r²SCAN aged it by keeping whichever of 420 local disturbances lowered it without ordering the glass further, and relaxed its atoms and its period at a fixed area. It is one model of many possible local structures.", "method": "XPS binding energies by ΔSCF in VASP 6.6.1, with plane waves to 420 eV and PAW potentials, in the screened hybrid HSE06, the meta-GGA r²SCAN and the GGA PBEsol, each self-consistent. A binding energy is the total energy with one core electron taken from one atom, less the ground state's, with the atoms held. The valence electrons relax about the hole. The hole is spherical and has no spin, and the other core electrons are frozen, so there are no multiplets, spin–orbit splittings, satellites or widths. The structures were relaxed beforehand in our DFT code's HSE06. The runs have the one k-point (¼, ¼, ¼). The electron leaves the cell, and the hole's periodic images are removed by this study's own solution of Komsa and Pasquarello's model, with the layers' calculated optical permittivities. That leaves a lone hole at its nearest interface, with the thick layer on each side going on for ever, and with any layer of under 8.5 Å between them as it is. No layer has free carriers. The PAW files are Hf_sv_GW, In_d and O. VASP's warning from BRMIX comes once, as a charged cell's run starts from neutral atoms' densities, and is harmless there. Where mixing didn't settle, a run went on by direct minimisation, and any error from FEXCP is that first try's.", "known_errors": "Against measurements, this study's HSE06 values (r²SCAN's at metals) were off on average by 0.32 eV (28.4%) in 55 shifts of atoms at interfaces or defects (with the right sign in 50 of the 51 of 0.3 eV or more), 0.33 eV (12.1%) in 16 shifts between layers (with the right sign in 16 of the 16 of 0.3 eV or more) and 0.42 eV (42% of a typical shift of 1 eV) in 38 lines counted from another element's or from a metal's Fermi level. Our marks are 25% with nine right signs in ten for each of the first two groups, and 0.5 eV for the third. By those, the first misses. Without GeO₂'s values, whose miss led us to change Ge's PAW file, the first group was 0.29 eV (26.6%) off, and the first misses. 49 more measured values have no calculated one. A measured peak's assignment to a bonding is itself often inferred, and some were measured on another shell, as Ga's and Ge's 3d. Of the shifts in the first two groups, O's 12 were 0.50 eV (32.1%) off. As a test of the frozen core, HSE06's shifts between gas molecules were set against all-electron ΔSCF in PySCF: O 1s was, on average over 15 shifts, 0.02 eV (1%) off. In r²SCAN, a cell of twice the area moved six shifts in three clean stacks by up to 0.04 eV (4% of a shift of 1 eV), and a 4 × 4 mesh of k-points by up to 0.01. A shift between two layers includes this model's interface dipole. Its error can only be judged from the band offsets, which have the functional's own error too.", "conventions": "A shift is positive where the binding energy is higher, and counts from a layer's mean line in the clean stack: O 1s from that of the amorphous In₂O₃. A mean line is that of the layer's regular inner atoms, with their mean initial state and the mean screening of up to three of them. A shift's initial-state part is that of the core's Kohn–Sham level in the ground state, and its final-state part is the rest, which comes from how the hole is screened. Each binding energy is calculated as a difference from the same line in a gas, and put on an absolute scale by the measured O 1s at 539.9 eV in H₂O (as given in Huang, J. Chem. Theory Comput., 20, 7990, 2024). A shift uses no measured value. The valence edge of amorphous In₂O₃ is its bulk's, at the layer's middle in the clean stack, in each functional's own bands, and a crystal's includes spin–orbit coupling. Its distance from this cell's last filled level is our DFT code's, with r²SCAN's for PBEsol. A measurement from the Fermi level is higher by that level's height over the edge. An IAO charge is an atom's charge in our DFT code's intrinsic atomic orbitals, in HSE06, without the hole. Atoms keep their numbers in the clean stack. A depth counts from the plane that divides two layers, which an interface's own atoms can lie on either side of. Interface 1 is amorphous In₂O₃ under amorphous HfO₂. Interface 2 is amorphous In₂O₃ over amorphous HfO₂.", "mean_lines": [{"line": "O 1s", "layer": "amorphous In₂O₃", "inner_atoms": 43, "of_which_a_hole_counts_in_the_mean": 3, "shift_eV": "the zero", "O 1s binding energy from the valence edge of amorphous In₂O₃, eV": {"HSE06": 527.44, "r²SCAN": 528.15, "PBEsol": 528.51}, "standard_deviation_of_their_initial_state_shifts_in_PBEsol_eV": 0.33, "slope_of_the_layer's_initial_state_shifts_along_z_in_PBEsol_eV_per_nm": -0.18, "part of the line that is screening by the other layers, in the continuum model, eV": 0.0}, {"line": "O 1s", "layer": "amorphous HfO₂", "inner_atoms": 40, "of_which_a_hole_counts_in_the_mean": 3, "shift_eV": {"HSE06": 0.18, "r²SCAN": 0.19, "PBEsol": 0.23}, "O 1s binding energy from the valence edge of amorphous In₂O₃, eV": {"HSE06": 527.63, "r²SCAN": 528.35, "PBEsol": 528.74}, "standard_deviation_of_their_initial_state_shifts_in_PBEsol_eV": 0.23, "slope_of_the_layer's_initial_state_shifts_along_z_in_PBEsol_eV_per_nm": 0.0, "part of the line that is screening by the other layers, in the continuum model, eV": 0.0}], "atoms_with_a_hole": [{"atom": "O233", "place": "6.7 Å into the amorphous In₂O₃ from interface 1", "bonds_angstrom": {"In20": 2.072, "In11": 2.085, "In52": 2.225, "In45": 2.226}, "iao_charge": -0.81, "O 1s shift, eV": {"HSE06": 0.33, "r²SCAN": 0.31, "PBEsol": 0.29}, "parts_of_PBEsol's_shift_eV": {"initial_state": 0.21, "final_state": 0.08}}, {"atom": "O57", "place": "4.1 Å into the amorphous In₂O₃ from interface 1", "bonds_angstrom": {"In1": 2.046, "In8": 2.049, "In46": 2.124}, "bond_angles_degrees": [104, 113, 141], "iao_charge": -0.85, "O 1s shift, eV": {"HSE06": -0.83, "r²SCAN": -0.8, "PBEsol": -0.76}, "parts_of_PBEsol's_shift_eV": {"initial_state": -0.84, "final_state": 0.08}}, {"atom": "O202", "place": "1.6 Å into the amorphous In₂O₃ from interface 1", "bonds_angstrom": {"In5": 2.029, "In18": 2.083, "In24": 2.103}, "bond_angles_degrees": [104, 118, 121], "iao_charge": -0.84, "O 1s shift, eV": {"HSE06": -0.53, "r²SCAN": -0.51, "PBEsol": -0.47}, "parts_of_PBEsol's_shift_eV": {"initial_state": -0.58, "final_state": 0.11}}, {"atom": "O89", "place": "1.0 Å into the amorphous In₂O₃ from interface 1", "bonds_angstrom": {"In38": 2.028, "Hf142": 2.038, "In21": 2.208}, "bond_angles_degrees": [108, 112, 125], "iao_charge": -0.8, "O 1s shift, eV": {"HSE06": -0.21, "r²SCAN": -0.18, "PBEsol": -0.17}, "parts_of_PBEsol's_shift_eV": {"initial_state": -0.36, "final_state": 0.19}}, {"atom": "O185", "place": "0.9 Å into the amorphous In₂O₃ from interface 1", "bonds_angstrom": {"In13": 2.066, "Hf147": 2.232, "In47": 2.253, "In3": 2.34}, "iao_charge": -0.82, "O 1s shift, eV": {"HSE06": 0.06, "r²SCAN": 0.05, "PBEsol": 0.08}, "parts_of_PBEsol's_shift_eV": {"initial_state": 0.04, "final_state": 0.04}}, {"atom": "O56", "place": "1.0 Å into the amorphous HfO₂ from interface 1", "bonds_angstrom": {"In31": 2.083, "In13": 2.141, "Hf146": 2.206, "Hf131": 2.326}, "iao_charge": -0.8, "O 1s shift, eV": {"HSE06": 0.34, "r²SCAN": 0.34, "PBEsol": 0.37}, "parts_of_PBEsol's_shift_eV": {"initial_state": 0.2, "final_state": 0.17}}, {"atom": "O197", "place": "1.7 Å into the amorphous HfO₂ from interface 1", "bonds_angstrom": {"Hf141": 1.954, "Hf139": 2.016, "Hf166": 2.635}, "bond_angles_degrees": [93, 118, 146], "iao_charge": -0.74, "O 1s shift, eV": {"HSE06": -0.47, "r²SCAN": -0.43, "PBEsol": -0.38}, "parts_of_PBEsol's_shift_eV": {"initial_state": -0.76, "final_state": 0.38}}, {"atom": "O171", "place": "4.8 Å into the amorphous HfO₂ from interface 1", "bonds_angstrom": {"Hf132": 2.127, "Hf133": 2.128, "Hf163": 2.228, "Hf131": 2.282}, "iao_charge": -0.78, "O 1s shift, eV": {"HSE06": -0.05, "r²SCAN": -0.05, "PBEsol": 0.03}, "parts_of_PBEsol's_shift_eV": {"initial_state": -0.44, "final_state": 0.47}}, {"atom": "O59", "place": "5.3 Å into the amorphous HfO₂ from interface 1", "bonds_angstrom": {"Hf134": 1.99, "Hf161": 2.119, "Hf164": 2.143}, "bond_angles_degrees": [105, 117, 117], "iao_charge": -0.78, "O 1s shift, eV": {"HSE06": 0.5, "r²SCAN": 0.5, "PBEsol": 0.48}, "parts_of_PBEsol's_shift_eV": {"initial_state": -0.03, "final_state": 0.51}}, {"atom": "O249", "place": "5.1 Å into the amorphous HfO₂ from interface 2", "bonds_angstrom": {"Hf160": 2.154, "Hf133": 2.231, "Hf143": 2.235, "Hf155": 2.238}, "iao_charge": -0.79, "O 1s shift, eV": {"HSE06": 0.19, "r²SCAN": 0.2, "PBEsol": 0.26}, "parts_of_PBEsol's_shift_eV": {"initial_state": -0.15, "final_state": 0.41}}, {"atom": "O199", "place": "2.4 Å into the amorphous HfO₂ from interface 2", "bonds_angstrom": {"Hf135": 2.084, "Hf148": 2.134, "In40": 2.212, "Hf160": 2.478}, "iao_charge": -0.8, "O 1s shift, eV": {"HSE06": 0.1, "r²SCAN": 0.11, "PBEsol": 0.14}, "parts_of_PBEsol's_shift_eV": {"initial_state": -0.23, "final_state": 0.37}}, {"atom": "O228", "place": "1.4 Å into the amorphous HfO₂ from interface 2", "bonds_angstrom": {"Hf158": 2.06, "Hf152": 2.062, "Hf167": 2.207}, "bond_angles_degrees": [100, 108, 140], "iao_charge": -0.78, "O 1s shift, eV": {"HSE06": 0.2, "r²SCAN": 0.22, "PBEsol": 0.22}, "parts_of_PBEsol's_shift_eV": {"initial_state": -0.17, "final_state": 0.39}}, {"atom": "O182", "place": "0.3 Å into the amorphous In₂O₃ from interface 2", "bonds_angstrom": {"In25": 2.191, "In33": 2.22, "Hf159": 2.278, "Hf152": 2.352}, "iao_charge": -0.85, "O 1s shift, eV": {"HSE06": 0.32, "r²SCAN": 0.32, "PBEsol": 0.3}, "parts_of_PBEsol's_shift_eV": {"initial_state": 0.24, "final_state": 0.06}}, {"atom": "O100", "place": "0.3 Å into the amorphous In₂O₃ from interface 2", "bonds_angstrom": {"Hf152": 2.038, "Hf167": 2.171, "In43": 2.317}, "bond_angles_degrees": [102, 102, 104], "iao_charge": -0.78, "O 1s shift, eV": {"HSE06": -0.24, "r²SCAN": -0.22, "PBEsol": -0.2}, "parts_of_PBEsol's_shift_eV": {"initial_state": -0.35, "final_state": 0.15}}, {"atom": "O94", "place": "1.0 Å into the amorphous In₂O₃ from interface 2", "bonds_angstrom": {"In40": 2.135, "In36": 2.144, "In42": 2.248, "In9": 2.34}, "iao_charge": -0.8, "O 1s shift, eV": {"HSE06": -0.02, "r²SCAN": 0.0, "PBEsol": 0.04}, "parts_of_PBEsol's_shift_eV": {"initial_state": 0.15, "final_state": -0.11}}, {"atom": "O74", "place": "3.8 Å into the amorphous In₂O₃ from interface 2", "bonds_angstrom": {"In28": 2.112, "In43": 2.15, "In50": 2.18}, "bond_angles_degrees": [97, 110, 151], "iao_charge": -0.84, "O 1s shift, eV": {"HSE06": -0.26, "r²SCAN": -0.24, "PBEsol": -0.25}, "parts_of_PBEsol's_shift_eV": {"initial_state": -0.15, "final_state": -0.1}}, {"atom": "O125", "place": "5.6 Å into the amorphous In₂O₃ from interface 2", "bonds_angstrom": {"In48": 2.185, "In27": 2.196, "In19": 2.249, "In39": 2.258}, "iao_charge": -0.84, "O 1s shift, eV": {"HSE06": -0.41, "r²SCAN": -0.41, "PBEsol": -0.39}, "parts_of_PBEsol's_shift_eV": {"initial_state": -0.31, "final_state": -0.08}}, {"atom": "O66", "place": "6.4 Å into the amorphous In₂O₃ from interface 2", "bonds_angstrom": {"In27": 2.078, "In4": 2.09, "In52": 2.172}, "bond_angles_degrees": [100, 111, 128], "iao_charge": -0.82, "O 1s shift, eV": {"HSE06": 0.0, "r²SCAN": 0.0, "PBEsol": -0.02}, "parts_of_PBEsol's_shift_eV": {"initial_state": -0.01, "final_state": -0.01}}], "agreement_of_the_functionals_on_those_shifts": {"margin": 0.1, "all methods": {"on_each_atom's_sign": {"agree": 13, "disagree": 0, "too_close_to_tell": 5}, "on_each_pair's_order": {"agree": 128, "disagree": 0, "too_close_to_tell": 25}}, "r²SCAN against HSE06": {"on_each_atom's_sign": {"agree": 13, "disagree": 0, "too_close_to_tell": 5}, "on_each_pair's_order": {"agree": 131, "disagree": 0, "too_close_to_tell": 22}, "mean_difference": 0.0106, "mean_absolute_difference_as_percent_of_the_mean_size": 4.9, "mean_absolute_difference_in_changes_between_atoms_as_percent_of_their_mean_size": 4.3}, "PBEsol against HSE06": {"on_each_atom's_sign": {"agree": 13, "disagree": 0, "too_close_to_tell": 5}, "on_each_pair's_order": {"agree": 128, "disagree": 0, "too_close_to_tell": 25}, "mean_difference": 0.0306, "mean_absolute_difference_as_percent_of_the_mean_size": 14.8, "mean_absolute_difference_in_changes_between_atoms_as_percent_of_their_mean_size": 10.7}}, "PBEsol's initial-state shifts of all the O atoms, with no hole": [{"layer": "amorphous In₂O₃", "bonded_to": "two Hf and two In", "atoms": 1, "mean_eV": 0.2}, {"layer": "amorphous In₂O₃", "bonded_to": "two In and one Hf", "atoms": 8, "mean_eV": -0.19, "range_eV": [-0.4, 0.09]}, {"layer": "amorphous In₂O₃", "bonded_to": "three In and one Hf", "atoms": 7, "mean_eV": -0.1, "range_eV": [-0.5, 0.46]}, {"layer": "amorphous In₂O₃", "bonded_to": "three In", "atoms": 18, "mean_eV": -0.3, "range_eV": [-0.84, 0.07]}, {"layer": "amorphous In₂O₃", "bonded_to": "four In", "atoms": 42, "mean_eV": 0.05, "range_eV": [-0.56, 0.55]}, {"layer": "amorphous HfO₂", "bonded_to": "two Hf", "atoms": 1, "mean_eV": -0.18}, {"layer": "amorphous HfO₂", "bonded_to": "three Hf", "atoms": 38, "mean_eV": -0.32, "range_eV": [-0.77, 0.14]}, {"layer": "amorphous HfO₂", "bonded_to": "four Hf", "atoms": 20, "mean_eV": -0.18, "range_eV": [-0.59, 0.24]}, {"layer": "amorphous HfO₂", "bonded_to": "three Hf and one In", "atoms": 6, "mean_eV": -0.3, "range_eV": [-0.65, -0.15]}, {"layer": "amorphous HfO₂", "bonded_to": "two Hf and one In", "atoms": 13, "mean_eV": -0.41, "range_eV": [-0.87, -0.03]}, {"layer": "amorphous HfO₂", "bonded_to": "two Hf and two In", "atoms": 4, "mean_eV": 0.02, "range_eV": [-0.1, 0.24]}], "median minutes for one hole on 32 CPUs, with each functional starting from the last one's orbitals": {"PBEsol": 7.4, "r²SCAN": 7.4, "HSE06": 54.5}, "run_times": ["single points of the ground state in VASP, in PBEsol, then r²SCAN, then HSE06 (250 atoms): 4,957 s on 32 vCPUs (Intel Xeon).", "single points with a core hole in VASP, in PBEsol, then r²SCAN, then HSE06, 18 runs (250 atoms): 3,159 to 6,057 s each on 32 vCPUs (AMD EPYC, Intel Xeon)."]}